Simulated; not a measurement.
{"formula": "Sr2AlIrO6", "space_group": "Fm-3m", "property": "electric field gradients and quadrupole couplings", "method": {"name": "r²SCAN", "program": "dft", "known_error": "In our tests on 74 crystals, none a known magnet or with a U, 83 quadrupole couplings lay typically 10% from the measured ones, but small ones can be far off, and in four salts with nearly degenerate d orbitals Fe's Mössbauer splittings were mostly 1.6 to 3 times too large."}, "notes": ["The gradients are for atoms at rest. Vzz is the tensor's principal value of largest size. A coupling is the size of eQVzz/h, for the isotope's tabulated quadrupole moment Q (Stone, IAEA, INDC(NDS)-0833, 2021).", "Spin–orbit coupling is left out, which can move the gradients at and beside Ir. In our tests it moved some heavy elements' by next to nothing, and Bi's in Bi₂Se₃ by over half.", "The gradients are those of the magnetic state, whose order, uneven filling of the orbitals or slight distortion can give a site a gradient or an asymmetry that the structure's symmetry forbids. Where it makes a site's atoms differ, the largest is given. An NQR line leaves out the hyperfine field of that order, which would split it.", "The remaining notes are on the crystal's structure and ground state.", "Without a U, r²SCAN can turn an insulating oxide or halide with moments into a metal.", "The magnetic orders were compared without spin–orbit coupling, which is strong on Ir, and can change which is lowest.", "r²SCAN can give a metal moments that are too large, or that the real one lacks, and can choose the wrong order."], "caution": "Some of these results are doubtful; see the notes after them.", "structure": {"cell": {"a": 7.707}, "sites": [["Sr", "8c", 0.25, 0.25, 0.25], ["Al", "4a", 0, 0, 0], ["Ir", "4b", 0.5, 0.5, 0.5], ["O", "24e", 0.2456, 0, 0]], "relaxed_in": "r²SCAN", "starting_structure": "a calculated one from the Alexandria database"}, "values": {"sites": {"Sr": {"Vzz_1e21_V_per_m2": 0.04, "asymmetry": 0.0, "isotope": "87Sr", "quadrupole_coupling_size_MHz": 0.295, "highest_NQR_line_MHz": 0.049}, "Al": {"Vzz_1e21_V_per_m2": -0.02}, "Ir": {"Vzz_1e21_V_per_m2": null}, "O": {"Vzz_1e21_V_per_m2": 9.49, "asymmetry": 0.01, "Vzz_axis": "along ⟨100⟩ (along its bonds to Al and Ir)", "isotope": "17O", "quadrupole_coupling_size_MHz": 5.87, "highest_NQR_line_MHz": 1.76}}}, "ground_state": {"method": "r²SCAN", "program": "dft", "energy_above_hull_meV_per_atom": 0, "magnetic_order": "antiferromagnetic"}, "notes_on_the_results": {"notes": ["In 10²¹ V/m², Vzz comes out as +0.33 (asymmetry 0.00) at Ir. That isn't given as a value, since this run lacks the harder PAW data that we use for that element.", "Among the atoms of O, Vzz lies along 3 different directions.", "By Löwdin's projections, O's p orbital along the axis of Vzz holds 1.53 electrons, and the two across it 1.74 each on average. These counts move charge from anions to cations, so they compare only between sites with like neighbours, and to about 0.03 electron. In our tests such counts followed large changes of a gradient, but not always those of about 10%.", "At Sr and Al, a coarser mesh of k-points may change the gradient by up to a quarter, or by 0.04 × 10²¹ V/m² where it is small.", "At Al the asymmetry comes out as 0.00, and 27Al's coupling and highest NQR line as 0.056 and 0.017 MHz. Only Vzz is given as a value, and it shows only that the gradient is near zero, since in a metal so small a one may be mostly the k-mesh's noise.", "The remaining notes are on the crystal's structure and ground state.", "The Ir ions lie on a symmetry axis and, by a rough count from the net moment, may have their d level partly filled. Uniform strains that split it led to no clearly lower state, but no run started from a Jahn–Teller distortion that alternates from ion to ion. So r²SCAN could have missed a gap that needs such a distortion, or an order of the orbitals or charges.", "By the formula's charges, its Ir has four 5d electrons, and in an octahedron spin–orbit coupling usually leaves such an ion with no moment (J = 0). So the real crystal may well have no moments on Ir, and no order of them. In our tests K₂OsBr₆ and Ba₂YIrO₆ kept their moments even with the coupling, though both are really non-magnetic (Warzanowski et al., doi:10.1103/PhysRevB.108.125120, 2023; and Hammerath et al., arXiv:1707.06027, 2017)."]}, "run_times": {"this_property": ["r²SCAN single point with electric field gradients, 2 runs (20 atoms, spin-polarised): 20 s (500 k-points) and 25 s (864 k-points) on 16 vCPUs (AMD EPYC).", "r²SCAN single point (20 atoms, 512 k-points, spin-polarised): 23 s on 16 vCPUs (AMD EPYC).", "Together these used 18 vCPU-minutes."]}}